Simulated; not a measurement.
{"formula": "CeSiO4", "space_group": "I4_1/amd", "property": "point defect", "of": {"defect": "Y on Ce's site"}, "method": {"name": "r²SCAN supercell at one k-point, searched from several starting structures in PBEsol, corrected for its size, and set against HSE06's band edges", "program": "VASP 6.6.1, with our DFT code for the band edges and the permittivity, and pydefect 0.10.1 for the correction", "known_error": "Twenty-four acceptors' levels were 0.26 eV from measured ones on average, and mostly too deep, and localised holes were up to 0.8 eV too deep; formation energies were 0.5 eV off for Schottky and Frenkel pairs, nearly all in halides, and a like calculation of neutral oxygen vacancies was 0.8 eV off."}, "notes": ["Charges from +1 to −1 were calculated, in a supercell of 72 atoms whose images lie 9.9 Å apart. There, at one mean-value k-point, away from Γ, VASP relaxed ten defect structures with PBEsol, and then, with r²SCAN, the best at each charge that the defect held. A relaxation stops, often at its first step in the second functional, once it is predicted to gain under 4 meV more in the first or 8 meV in the second, and that gain is counted. One that runs out of steps may have up to 50 meV left. The size correction (after Kumagai and Oba) uses a static permittivity of 16 to 22 by axis.", "Only the nearest neighbours are listed, so longer bonds may be left out. Where Y has a partly filled d shell, its levels are less sure, since r²SCAN misplaces such a shell. HSE06 often makes so wide a gap too narrow, by a few tenths of an eV or, in the widest, by over 2 eV, so levels may lie further from one edge or both than is given, and one just inside the true gap may be missed. The edges' error also passes into the formation energies of charged states, and of those with a shallow or localised carrier.", "The remaining notes are on the crystal's structure and ground state.", "The gap in r²SCAN is typically 20 to 30% too narrow, by our tests."], "caution": "Some of these results are doubtful; see the notes after them.", "structure": {"origin_choice": 2, "cell": {"a": 6.996, "c": 6.234}, "sites": [["Ce", "4a", 0, 0.75, 0.125], ["Si", "4b", 0, 0.25, 0.375], ["O", "16h", 0, 0.0712, 0.2066]], "relaxed_in": "r²SCAN", "starting_structure": "a measured one from the Crystallography Open Database"}, "values": {"host_band_gap_eV": 3.18, "stable_charges": [0, -1], "further_charges_may_be_stable": true, "transition_levels": [{"charges": "0/-1", "above_valence_band_eV": 0.5, "below_conduction_band_eV": 2.68, "kind": "hole localised at the defect"}], "formation_energy_with_fermi_level_at_valence_band_top_eV": {"+1": 1.95, "0": 1.79, "-1": 2.29}, "formation_energy_with_fermi_level_in_mid_gap_eV": 0.7, "growth_for_these_energies": {"favours_the_defect": "most", "chemical_potentials_from_elements_at_0_K_eV": {"Y": -8.57, "Ce": -8.95}, "in_equilibrium_with": ["the phases into which the crystal would decompose, in its place", "O₂ gas at 1000 K and 1 bar", "solid CeO₂ from the Materials Project", "solid SiO₂ from the Materials Project", "solid Y₂Si₂O₇ from the Materials Project"]}, "unpaired_electrons": {"0": 1, "-1": 0}, "capture_of_a_carrier": {"charge_before": 0, "captures": "electron", "zero_phonon_line_eV": 2.68, "relaxation_energy_eV": 0.72, "mean_phonon_energy_meV": 64, "huang_rhys_factor": 11.3, "classical_barrier_to_nonradiative_capture_eV": 1.35, "emission_peak_if_radiative_eV": 1.97, "emission_width_at_300_K_eV": 0.55}}, "ground_state": {"method": "r²SCAN", "program": "our DFT code", "energy_above_hull_meV_per_atom": 22, "magnetic_order": "none"}, "notes_on_the_results": {"notes": ["Aligned by the mean electrostatic potential, HSE06's valence-band top lies 0.69 eV below r²SCAN's, and its conduction-band bottom 0.70 eV above r²SCAN's, whose gap is 1.80 eV with the supercell's settings. Unless it is said below, a deep level stays put while those edges move, so its depth changes by that edge's shift.", "At the level (0/−1) the hole is localised on a single O (one with 1 Ce, 1 Si and 1 Y neighbours). Its energy is taken from the orbital that it empties, in the distorted cell with that orbital filled, since r²SCAN would spread it out, and moves with the valence-band top from r²SCAN to HSE06. It isn't known whether the defect can turn positive, since no starting structure put a second hole into the first one's distortion.", "At a charge of −1, it has 8 O at 2.30 to 2.42 Å, where Ce had 8 O at 2.30 to 2.42 Å. At a charge of 0 the defect has the localised hole. 64% of its orbital is on one O, with 7% on another O nearby. The first O's bond to Si, of 1.62 Å, lengthens by 0.04 Å, its bond to Y, of 2.30 Å, lengthens by 0.08 Å, and its bond to Ce, of 2.38 Å, lengthens by 0.23 Å.", "At a charge of +1 it or the atoms near it can rearrange, but the best such structure that was found misses being stable by 0.15 eV where it comes nearest: it has 7 O at 2.16 to 2.37 Å, where Ce had 8 O at 2.30 to 2.42 Å (of which 1 O is now 2.97 Å away), and lies 0.3 Å off the site, and one O atom has moved 1.8 Å off its site, and two O have formed a bond of 1.47 Å.", "These energies put the crystal 22 meV per atom above its competing phases of other formulas, which is within the functional's error, so it is taken as level with them, which narrows the chemical potentials' range or fixes them.", "At a charge of 0 the defect can capture an electron from the conduction-band bottom, which frees 2.68 eV. The atoms then move, by 1.9 amu^½ Å in mass-weighted distance, and give 0.72 eV to phonons, so the emission peaks at 1.97 eV. Of that relaxation, 0.26 eV is the correction for the cell's size, mostly for the ions' polarisation beyond it. The motion and its forces are only those within the cell. By the forces that set off that motion, the phonons' mean energy is 64 meV, and so the Huang–Rhys factor is 11. That makes the band 0.50 eV wide at half its height in the cold, and 0.55 eV at 300 K. The two states' parabolas cross 1.3 eV up, which is the classical barrier to capture without light. Any error in HSE06's gap passes into these energies. Stiff modes rule the phonons' mean energy, so the Huang–Rhys factor is a lower bound. The electron is taken from its band's edge, though by this method it first traps itself in this crystal, by 0.44 eV, which would lower the zero-phonon line by as much. In our tests in GaN, this method's emission peaks were 0.15 to 0.9 eV too low.", "Much of the conduction-band bottom lies on Ce, whose 4f levels r²SCAN misplaces, so the defect's levels are less sure than usual.", "By this method a hole also traps itself in the perfect crystal, by perhaps 0.19 eV, so no more than the rest of its depth binds it to the defect.", "O₂ is taken as no richer than at 1000 K and 1 bar, and all else is at 0 K. With the Fermi level less than 0.89 eV below the conduction-band bottom its energy is below zero, so it would form until it had pushed the Fermi level back."]}, "run_times": {"this_property": ["Our DFT code, r²SCAN single point (12 atoms, 4×4×4 k-mesh): 7 s on 4 vCPUs (Intel Xeon 6975P-C).", "Our DFT code, HSE06 single point with band energies (12 atoms, 4×4×4 k-mesh, bands at 3 k-points): 31 s on 16 vCPUs (Intel Xeon).", "Our DFT code, r²SCAN single point with band energies (12 atoms, 5×5×5 k-mesh, bands at 4 k-points): 8 s on 4 vCPUs (Intel Xeon).", "Our DFT code, r²SCAN DFPT Γ-point phonons, permittivity and Born charges with their ground state (12 atoms, 5×5×5 k-mesh, 6×6×6 k-mesh for the field's response in a reduced basis, 12×12×12 k-mesh for the sum of the electric susceptibility): 4.5 min on 16 vCPUs (Intel Xeon).", "pydefect, finite-size charge corrections, 16 runs: 2 to 3 s each on 4 vCPUs (AMD EPYC), summing to 37 s.", "Its runs, timed or not, include those on the perfect crystal, and any on an element, but not those behind its hull of competing phases."]}}